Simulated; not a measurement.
{"material": "amorphous Hf₀.₇Zr₀.₃O₁.₄₅N₀.₃₆ on GaN", "family": "amorphous insulators on GaN and silicon carbide", "design": {"channel": "GaN", "host": "Hf", "guest": "Zr", "share": 0.3, "nitrogen": 0.2}, "what": "one periodic stack of amorphous Hf₀.₇Zr₀.₃O₁.₄₅N₀.₃₆ and GaN(0001), with two interfaces", "formula": "Ga120Hf28Zr12H18N136O65", "method": "Quenched from the melt with the learned potential PET-MAD, and partly relaxed in r²SCAN with the channel's inner planes held. The barriers use this stack's line-up, HSE06 edges for the channel, and dielectric-dependent PBE0 edges for the vibrating glass. The channel is two mirrored halves, whose backs are capped with hydrogen and face each other across a gap.", "check_against_measurements": {"summary": "Barriers for holes were compared with 18 photoemission values from three groups, mostly of simple oxides on GaN. A change of insulator within one group's values was 0.63 eV off, against 1.03 eV for predicting no change, but among the metal oxides alone it was hardly better than predicting no change. Barriers for electrons failed the same check (1.6 eV off, no better than no change), and oxynitrides, the interface's own dipole and the other properties are unchecked.", "properties": {"barrier for holes": {"bar": "missed, with an error in a change of 0.63 eV, where 0.5 was allowed and predicting no change gives 1.03", "least_change_taken_as_resolved": "0.65 eV"}}, "failed": {"barrier for electrons": "an error in a change of 1.63 eV, against a bar of 0.50 and 1.60 for predicting no change"}}, "known_limit": "Against 12 measured cases on GaN and SiC, ten of this method's conduction edges were within about 0.8 eV, as often high as low. MgO's was about 3 eV too low, and that of an oxide of Al and Ti 1.5 eV too high. So a change in the barrier for electrons between insulators was no better than predicting none.", "caveats": ["By our own rule, a cell is partly crystallised if its cations' strongest Bragg peak is over half a perfect crystal's. Glassy ones have 0.15 to 0.4 of it, and some lie between.", "The hybrid's gaps of these glasses can miss those of real films by about 2 eV either way. Silica's is 9.9 eV against a measured 8.9 (Afanas'ev and Stesmans, 2000), and MgO's barriers on GaN are 2.3 eV for holes and 0.1 for electrons, against a measured 1.2 and 2.8 (Supardan and colleagues, 2019)."], "against_photoemission": "This very pair wasn't compared. In the check's HfO₂ on GaN, the barrier for holes is 0.31 eV above the median of 2 series of measurements (whose values span 1.3 eV). Nitrogen moves the valence edge, and this design may miss by another amount.", "quench_ps": 13.8, "partly_crystallised": false, "strongest_bragg_peak_of_the_cations": 0.252, "barriers_ev": {"electrons": 0.792, "holes": 0.517}, "r2scan_gap_at_one_k_point_ev": 2.382, "largest_force_left_ev_angstrom": 0.405, "structure_from_learned_potential": {"lattice_angstrom": [[9.567, 5.524, 0.0], [-9.567, 5.524, 0.0], [0.0, 0.0, 45.427]], "sites_fractional": [["Ga", 0.9968, 0.498, 0.6164], ["Ga", 0.1642, 0.8317, 0.6185], ["Ga", 0.998, 0.9981, 0.6198], ["Ga", 0.1631, 0.3304, 0.6166], ["Ga", 0.3302, 0.6661, 0.6176], ["Ga", 0.3278, 0.165, 0.6165], ["Ga", 0.5012, 0.4993, 0.6179], ["Ga", 0.6635, 0.8319, 0.617], ["Ga", 0.4948, 0.9978, 0.6185], ["Ga", 0.6631, 0.3326, 0.6173], ["Ga", 0.829, 0.6624, 0.6154], ["Ga", 0.8314, 0.1651, 0.6173], ["N", 0.1635, 0.6645, 0.6032], ["N", 0.3301, 0.9985, 0.6033], ["N", 0.1611, 0.1636, 0.6033], ["N", 0.3327, 0.4982, 0.6042], ["N", 0.497, 0.8329, 0.6033], ["N", 0.4983, 0.3332, 0.6034], ["N", 0.6644, 0.6667, 0.603], ["N", 0.8317, 0.9982, 0.6041], ["N", 0.6637, 0.1655, 0.6042], ["N", 0.8296, 0.4957, 0.6029], ["N", 0.997, 0.8321, 0.6037], ["N", 0.9964, 0.3308, 0.6028], ["Ga", 0.1666, 0.6668, 0.5605], ["Ga", 0.333, 0.9995, 0.5606], ["Ga", 0.1656, 0.1658, 0.5605], ["Ga", 0.3336, 0.4999, 0.5608], ["Ga", 0.4996, 0.8336, 0.5605], ["Ga", 0.5, 0.3336, 0.5604], ["Ga", 0.6662, 0.6669, 0.5601], ["Ga", 0.8337, 0.9997, 0.5609], ["Ga", 0.6662, 0.1663, 0.5608], ["Ga", 0.833, 0.4992, 0.56], ["Ga", 0.0005, 0.834, 0.5608], ["Ga", 0.9995, 0.3328, 0.5601], ["N", 0.0, 0.5, 0.5464], ["N", 0.1667, 0.8333, 0.5464], ["N", 0.0, 0.0, 0.5464], ["N", 0.1667, 0.3333, 0.5464], ["N", 0.3333, 0.6667, 0.5464], ["N", 0.3333, 0.1667, 0.5464], ["N", 0.5, 0.5, 0.5464], ["N", 0.6667, 0.8333, 0.5464], ["N", 0.5, 0.0, 0.5464], ["N", 0.6667, 0.3333, 0.5464], ["N", 0.8333, 0.6667, 0.5464], ["N", 0.8333, 0.1667, 0.5464], ["Ga", 0.0, 0.5, 0.5033], ["Ga", 0.1667, 0.8333, 0.5033], ["Ga", 0.0, 0.0, 0.5033], ["Ga", 0.1667, 0.3333, 0.5033], ["Ga", 0.3333, 0.6667, 0.5033], ["Ga", 0.3333, 0.1667, 0.5033], ["Ga", 0.5, 0.5, 0.5033], ["Ga", 0.6667, 0.8333, 0.5033], ["Ga", 0.5, 0.0, 0.5033], ["Ga", 0.6667, 0.3333, 0.5033], ["Ga", 0.8333, 0.6667, 0.5033], ["Ga", 0.8333, 0.1667, 0.5033], ["N", 0.1667, 0.6667, 0.4892], ["N", 0.3333, 1.0, 0.4892], ["N", 0.1667, 0.1667, 0.4892], ["N", 0.3333, 0.5, 0.4892], ["N", 0.5, 0.8333, 0.4892], ["N", 0.5, 0.3333, 0.4892], ["N", 0.6667, 0.6667, 0.4892], ["N", 0.8333, 1.0, 0.4892], ["N", 0.6667, 0.1667, 0.4892], ["N", 0.8333, 0.5, 0.4892], ["N", 0.0, 0.8333, 0.4892], ["N", 1.0, 0.3333, 0.4892], ["Ga", 0.1667, 0.6667, 0.4461], ["Ga", 0.3333, 1.0, 0.4461], ["Ga", 0.1667, 0.1667, 0.4461], ["Ga", 0.3333, 0.5, 0.4461], ["Ga", 0.5, 0.8333, 0.4461], ["Ga", 0.5, 0.3333, 0.4461], ["Ga", 0.6667, 0.6667, 0.4461], ["Ga", 0.8333, 1.0, 0.4461], ["Ga", 0.6667, 0.1667, 0.4461], ["Ga", 0.8333, 0.5, 0.4461], ["Ga", 0.0, 0.8333, 0.4461], ["Ga", 1.0, 0.3333, 0.4461], ["N", 0.0, 0.5, 0.432], ["N", 0.1667, 0.8333, 0.432], ["N", 0.0, 0.0, 0.432], ["N", 0.1667, 0.3333, 0.432], ["N", 0.3333, 0.6667, 0.432], ["N", 0.3333, 0.1667, 0.432], ["N", 0.5, 0.5, 0.432], ["N", 0.6667, 0.8333, 0.432], ["N", 0.5, 0.0, 0.432], ["N", 0.6667, 0.3333, 0.432], ["N", 0.8333, 0.6667, 0.432], ["N", 0.8333, 0.1667, 0.432], ["Ga", 0.0, 0.5, 0.389], ["Ga", 0.1667, 0.8333, 0.389], ["Ga", 0.0, 0.0, 0.389], ["Ga", 0.1667, 0.3333, 0.389], ["Ga", 0.3333, 0.6667, 0.389], ["Ga", 0.3333, 0.1667, 0.389], ["Ga", 0.5, 0.5, 0.389], ["Ga", 0.6667, 0.8333, 0.389], ["Ga", 0.5, 0.0, 0.389], ["Ga", 0.6667, 0.3333, 0.389], ["Ga", 0.8333, 0.6667, 0.389], ["Ga", 0.8333, 0.1667, 0.389], ["N", 0.1667, 0.6667, 0.3749], ["N", 0.3333, 1.0, 0.3749], ["N", 0.1667, 0.1667, 0.3749], ["N", 0.3333, 0.5, 0.3749], ["N", 0.5, 0.8333, 0.3749], ["N", 0.5, 0.3333, 0.3749], ["N", 0.6667, 0.6667, 0.3749], ["N", 0.8333, 1.0, 0.3749], ["N", 0.6667, 0.1667, 0.3749], ["N", 0.8333, 0.5, 0.3749], ["N", 0.0, 0.8333, 0.3749], ["N", 1.0, 0.3333, 0.3749], ["H", 0.3333, 1.0, 0.3524], ["H", 0.1667, 0.1667, 0.3524], ["H", 0.3333, 0.5, 0.3524], ["H", 0.5, 0.8333, 0.3524], ["H", 0.6667, 0.6667, 0.3524], ["H", 0.6667, 0.1667, 0.3524], ["H", 0.8333, 0.5, 0.3524], ["H", 0.0, 0.8333, 0.3524], ["H", 1.0, 0.3333, 0.3524], ["Ga", 0.0036, 0.5024, 0.0014], ["Ga", 0.1685, 0.8337, 0.9976], ["Ga", 0.0061, 0.0022, 0.9987], ["Ga", 0.1726, 0.3356, 0.0018], ["Ga", 0.3343, 0.6676, 0.0011], ["Ga", 0.3335, 0.1669, 0.0003], ["Ga", 0.5059, 0.5038, 0.9992], ["Ga", 0.6737, 0.8376, 0.0036], ["Ga", 0.5001, 0.9995, 0.0016], ["Ga", 0.6667, 0.3322, 0.0014], ["Ga", 0.8395, 0.6704, 0.9994], ["Ga", 0.8374, 0.1695, 0.0011], ["N", 0.1679, 0.669, 0.0146], ["N", 0.3335, 0.0006, 0.0138], ["N", 0.169, 0.1678, 0.0144], ["N", 0.3393, 0.5031, 0.0142], ["N", 0.5017, 0.833, 0.0148], ["N", 0.5006, 0.3344, 0.0138], ["N", 0.6732, 0.6686, 0.0144], ["N", 0.8425, 0.0047, 0.0148], ["N", 0.6672, 0.167, 0.0148], ["N", 0.8349, 0.5006, 0.0135], ["N", 0.0037, 0.8354, 0.0135], ["N", 0.0048, 0.3366, 0.0143], ["Ga", 0.167, 0.6677, 0.0573], ["Ga", 0.3326, 0.9996, 0.057], ["Ga", 0.1666, 0.1661, 0.0573], ["Ga", 0.3346, 0.5006, 0.0573], ["Ga", 0.4998, 0.8331, 0.0577], ["Ga", 0.4997, 0.3334, 0.057], ["Ga", 0.6677, 0.6662, 0.0573], ["Ga", 0.8358, 0.0012, 0.0575], ["Ga", 0.6666, 0.1666, 0.0576], ["Ga", 0.8337, 0.5006, 0.0571], ["Ga", 0.0007, 0.8338, 0.0566], ["Ga", 0.0006, 0.3338, 0.0574], ["N", 0.0, 0.5, 0.0713], ["N", 0.1667, 0.8333, 0.0713], ["N", 0.0, 0.0, 0.0713], ["N", 0.1667, 0.3333, 0.0713], ["N", 0.3333, 0.6667, 0.0713], ["N", 0.3333, 0.1667, 0.0713], ["N", 0.5, 0.5, 0.0713], ["N", 0.6667, 0.8333, 0.0713], ["N", 0.5, 0.0, 0.0713], ["N", 0.6667, 0.3333, 0.0713], ["N", 0.8333, 0.6667, 0.0713], ["N", 0.8333, 0.1667, 0.0713], ["Ga", 0.0, 0.5, 0.1143], ["Ga", 0.1667, 0.8333, 0.1143], ["Ga", 0.0, 0.0, 0.1143], ["Ga", 0.1667, 0.3333, 0.1143], ["Ga", 0.3333, 0.6667, 0.1143], ["Ga", 0.3333, 0.1667, 0.1143], ["Ga", 0.5, 0.5, 0.1143], ["Ga", 0.6667, 0.8333, 0.1143], ["Ga", 0.5, 0.0, 0.1143], ["Ga", 0.6667, 0.3333, 0.1143], ["Ga", 0.8333, 0.6667, 0.1143], ["Ga", 0.8333, 0.1667, 0.1143], ["N", 0.1667, 0.6667, 0.1284], ["N", 0.3333, 1.0, 0.1284], ["N", 0.1667, 0.1667, 0.1284], ["N", 0.3333, 0.5, 0.1284], ["N", 0.5, 0.8333, 0.1284], ["N", 0.5, 0.3333, 0.1284], ["N", 0.6667, 0.6667, 0.1284], ["N", 0.8333, 1.0, 0.1284], ["N", 0.6667, 0.1667, 0.1284], ["N", 0.8333, 0.5, 0.1284], ["N", 0.0, 0.8333, 0.1284], ["N", 1.0, 0.3333, 0.1284], ["Ga", 0.1667, 0.6667, 0.1715], ["Ga", 0.3333, 1.0, 0.1715], ["Ga", 0.1667, 0.1667, 0.1715], ["Ga", 0.3333, 0.5, 0.1715], ["Ga", 0.5, 0.8333, 0.1715], ["Ga", 0.5, 0.3333, 0.1715], ["Ga", 0.6667, 0.6667, 0.1715], ["Ga", 0.8333, 1.0, 0.1715], ["Ga", 0.6667, 0.1667, 0.1715], ["Ga", 0.8333, 0.5, 0.1715], ["Ga", 0.0, 0.8333, 0.1715], ["Ga", 1.0, 0.3333, 0.1715], ["N", 0.0, 0.5, 0.1856], ["N", 0.1667, 0.8333, 0.1856], ["N", 0.0, 0.0, 0.1856], ["N", 0.1667, 0.3333, 0.1856], ["N", 0.3333, 0.6667, 0.1856], ["N", 0.3333, 0.1667, 0.1856], ["N", 0.5, 0.5, 0.1856], ["N", 0.6667, 0.8333, 0.1856], ["N", 0.5, 0.0, 0.1856], ["N", 0.6667, 0.3333, 0.1856], ["N", 0.8333, 0.6667, 0.1856], ["N", 0.8333, 0.1667, 0.1856], ["Ga", 0.0, 0.5, 0.2287], ["Ga", 0.1667, 0.8333, 0.2287], ["Ga", 0.0, 0.0, 0.2287], ["Ga", 0.1667, 0.3333, 0.2287], ["Ga", 0.3333, 0.6667, 0.2287], ["Ga", 0.3333, 0.1667, 0.2287], ["Ga", 0.5, 0.5, 0.2287], ["Ga", 0.6667, 0.8333, 0.2287], ["Ga", 0.5, 0.0, 0.2287], ["Ga", 0.6667, 0.3333, 0.2287], ["Ga", 0.8333, 0.6667, 0.2287], ["Ga", 0.8333, 0.1667, 0.2287], ["N", 0.1667, 0.6667, 0.2428], ["N", 0.3333, 1.0, 0.2428], ["N", 0.1667, 0.1667, 0.2428], ["N", 0.3333, 0.5, 0.2428], ["N", 0.5, 0.8333, 0.2428], ["N", 0.5, 0.3333, 0.2428], ["N", 0.6667, 0.6667, 0.2428], ["N", 0.8333, 1.0, 0.2428], ["N", 0.6667, 0.1667, 0.2428], ["N", 0.8333, 0.5, 0.2428], ["N", 0.0, 0.8333, 0.2428], ["N", 1.0, 0.3333, 0.2428], ["H", 0.3333, 1.0, 0.2652], ["H", 0.1667, 0.1667, 0.2652], ["H", 0.3333, 0.5, 0.2652], ["H", 0.5, 0.8333, 0.2652], ["H", 0.6667, 0.6667, 0.2652], ["H", 0.6667, 0.1667, 0.2652], ["H", 0.8333, 0.5, 0.2652], ["H", 0.0, 0.8333, 0.2652], ["H", 1.0, 0.3333, 0.2652], ["O", 0.3332, 0.1827, 0.9588], ["Hf", 0.6712, 0.002, 0.9397], ["O", 0.0623, 0.5461, 0.7748], ["O", 0.3208, 0.0773, 0.7649], ["N", 0.3233, 0.6621, 0.6595], ["O", 0.3973, 0.8704, 0.866], ["O", 0.0129, 0.4625, 0.8642], ["O", 0.6888, 0.8548, 0.9629], ["O", 0.9445, 0.6301, 0.9003], ["O", 0.49, 0.567, 0.8996], ["O", 0.4396, 0.5421, 0.846], ["N", 0.4397, 0.2318, 0.8477], ["Zr", 0.9298, 0.2639, 0.8854], ["Hf", 0.6125, 0.69, 0.9326], ["Zr", 0.3303, 0.8389, 0.9308], ["N", 0.0084, 0.6695, 0.8378], ["O", 0.1904, 0.8638, 0.9002], ["O", 0.7981, 0.0685, 0.9033], ["Hf", 0.4835, 0.6527, 0.6826], ["Hf", 0.0457, 0.516, 0.8175], ["O", 0.5575, 0.2581, 0.7842], ["Hf", 0.315, 0.8324, 0.6831], ["N", 0.9165, 0.1556, 0.8464], ["Zr", 0.8557, 0.7578, 0.7516], ["O", 0.8185, 0.1582, 0.9617], ["O", 0.0514, 0.0248, 0.9023], ["Hf", 0.4418, 0.707, 0.8793], ["Hf", 0.3421, 0.1558, 0.8075], ["Hf", 0.6818, 0.5232, 0.69], ["N", 0.8262, 0.3913, 0.8188], ["Zr", 0.8288, 0.3303, 0.6864], ["O", 0.8173, 0.4748, 0.7072], ["Hf", 0.7666, 0.182, 0.821], ["O", 0.1355, 0.3226, 0.6574], ["O", 0.6145, 0.0161, 0.7579], ["O", 0.0636, 0.8325, 0.7198], ["O", 0.3803, 0.562, 0.7586], ["O", 0.854, 0.3633, 0.909], ["O", 0.5528, 0.5648, 0.7163], ["Zr", 0.7009, 0.4582, 0.7965], ["O", 0.5358, 0.5247, 0.6586], ["N", 0.5012, 0.8186, 0.7091], ["N", 0.174, 0.8332, 0.9563], ["N", 0.9946, 0.993, 0.6622], ["Hf", 0.6511, 0.9856, 0.6835], ["O", 0.3372, 0.1836, 0.6565], ["O", 0.0644, 0.8237, 0.7733], ["O", 0.6413, 0.8261, 0.6584], ["N", 0.335, 0.8083, 0.7708], ["O", 0.3519, 0.0074, 0.7124], ["Hf", 0.0309, 0.8441, 0.8174], ["Hf", 0.5003, 0.4224, 0.8711], ["O", 0.3071, 0.6565, 0.9603], ["Hf", 0.8084, 0.0337, 0.7529], ["O", 0.8347, 0.0505, 0.7095], ["O", 0.5643, 0.5339, 0.7972], ["Hf", 0.4971, 0.2542, 0.9309], ["Hf", 0.6754, 0.7009, 0.8287], ["O", 0.8636, 0.6706, 0.9575], ["O", 0.9961, 0.3311, 0.7053], ["O", 0.8036, 0.7905, 0.9123], ["Zr", 0.0509, 0.1986, 0.8113], ["Hf", 0.1604, 0.4921, 0.9373], ["O", 0.6556, 0.3341, 0.6601], ["Hf", 0.0218, 0.1619, 0.6852], ["O", 0.8258, 0.645, 0.6563], ["Hf", 0.8213, 0.4702, 0.8656], ["N", 0.5261, 0.8145, 0.9171], ["Hf", 0.1466, 0.7011, 0.8733], ["Hf", 0.4718, 0.1721, 0.6804], ["O", 0.7105, 0.2308, 0.8643], ["Hf", 0.4944, 0.78, 0.754], ["Zr", 0.8521, 0.9365, 0.8809], ["O", 0.3054, 0.4737, 0.7019], ["O", 0.6654, 0.3417, 0.9595], ["Zr", 0.3784, 0.3932, 0.7318], ["O", 0.9987, 0.4939, 0.9587], ["O", 0.8, 0.5595, 0.7612], ["O", 0.3052, 0.3073, 0.7859], ["O", 0.8245, 0.1549, 0.6592], ["N", 0.4911, 0.0003, 0.6607], ["O", 0.183, 0.6586, 0.7107], ["N", 0.1557, 0.8216, 0.6599], ["Hf", 0.1608, 0.0215, 0.7382], ["O", 0.104, 0.3141, 0.9088], ["O", 0.0425, 0.0119, 0.9578], ["Zr", 0.0268, 0.8419, 0.9291], ["O", 0.6467, 0.8145, 0.8612], ["O", 0.2734, 0.9478, 0.8213], ["O", 0.703, 0.825, 0.7573], ["O", 0.1845, 0.3419, 0.9605], ["O", 0.9844, 0.4711, 0.6573], ["O", 0.8073, 0.7226, 0.7075], ["Zr", 0.4982, 0.0937, 0.8642], ["Hf", 0.1725, 0.1889, 0.9309], ["N", 0.6904, 0.5353, 0.8473], ["O", 0.4972, 0.984, 0.9605], ["O", 0.8295, 0.7515, 0.7984], ["O", 0.5611, 0.0371, 0.8236], ["O", 0.4841, 0.0904, 0.9099], ["N", 0.4982, 0.2974, 0.7188], ["O", 0.1286, 0.0671, 0.8157], ["O", 0.1803, 0.1907, 0.7167], ["O", 0.9776, 0.9909, 0.7541], ["O", 0.6504, 0.1612, 0.7071], ["Hf", 0.37, 0.5108, 0.8017], ["O", 0.1603, 0.4076, 0.8152], ["Zr", 0.5159, 0.1411, 0.7449], ["Hf", 0.8343, 0.4919, 0.9357], ["Hf", 0.9802, 0.8127, 0.6773], ["O", 0.5358, 0.5277, 0.9595], ["O", 0.6466, 0.4173, 0.9032], ["O", 0.3571, 0.2794, 0.9064], ["Zr", 0.1462, 0.7115, 0.7514], ["Hf", 0.3864, 0.8437, 0.8149], ["N", 0.8888, 0.1723, 0.7868], ["Hf", 0.1534, 0.4978, 0.6821], ["N", 0.243, 0.6355, 0.9035], ["O", 0.8926, 0.8525, 0.8469], ["O", 0.2502, 0.6622, 0.8357], ["O", 0.5044, 0.7419, 0.8047]]}, "structure_after_r2scan": {"lattice_angstrom": [[9.567, 5.524, 0.0], [-9.567, 5.524, 0.0], [0.0, 0.0, 45.427]], "sites_fractional": [["Ga", 0.9974, 0.4972, 0.6163], ["Ga", 0.1648, 0.8311, 0.6183], ["Ga", 0.9983, 0.9982, 0.6197], ["Ga", 0.1634, 0.3298, 0.6166], ["Ga", 0.3305, 0.666, 0.6176], ["Ga", 0.3289, 0.1646, 0.6166], ["Ga", 0.5024, 0.499, 0.6179], ["Ga", 0.664, 0.8319, 0.6167], ["Ga", 0.4954, 0.9974, 0.6187], ["Ga", 0.6637, 0.332, 0.6173], ["Ga", 0.8295, 0.6621, 0.6154], ["Ga", 0.8317, 0.1647, 0.6174], ["N", 0.1635, 0.6637, 0.603], ["N", 0.3308, 0.9983, 0.6032], ["N", 0.1622, 0.1635, 0.6033], ["N", 0.3335, 0.4977, 0.6044], ["N", 0.4975, 0.8327, 0.6032], ["N", 0.4992, 0.3329, 0.6033], ["N", 0.665, 0.6666, 0.6029], ["N", 0.8321, 0.9983, 0.604], ["N", 0.6643, 0.1652, 0.6042], ["N", 0.8301, 0.4954, 0.6029], ["N", 0.9973, 0.8319, 0.6037], ["N", 0.997, 0.3301, 0.6027], ["Ga", 0.1665, 0.6668, 0.5605], ["Ga", 0.3332, 0.9995, 0.5607], ["Ga", 0.1657, 0.1658, 0.5606], ["Ga", 0.3336, 0.4999, 0.5609], ["Ga", 0.4995, 0.8336, 0.5606], ["Ga", 0.5, 0.3335, 0.5605], ["Ga", 0.6663, 0.6669, 0.5602], ["Ga", 0.8338, 0.9998, 0.5609], ["Ga", 0.6661, 0.1662, 0.5609], ["Ga", 0.8329, 0.4991, 0.5601], ["Ga", 0.0004, 0.834, 0.5608], ["Ga", 0.9995, 0.3327, 0.5602], ["N", 0.0, 0.5, 0.5464], ["N", 0.1667, 0.8333, 0.5464], ["N", 0.0, 0.0, 0.5464], ["N", 0.1667, 0.3333, 0.5464], ["N", 0.3333, 0.6667, 0.5464], ["N", 0.3333, 0.1667, 0.5464], ["N", 0.5, 0.5, 0.5464], ["N", 0.6667, 0.8333, 0.5464], ["N", 0.5, 0.0, 0.5464], ["N", 0.6667, 0.3333, 0.5464], ["N", 0.8333, 0.6667, 0.5464], ["N", 0.8333, 0.1667, 0.5464], ["Ga", 0.0, 0.5, 0.5033], ["Ga", 0.1667, 0.8333, 0.5033], ["Ga", 0.0, 0.0, 0.5033], ["Ga", 0.1667, 0.3333, 0.5033], ["Ga", 0.3333, 0.6667, 0.5033], ["Ga", 0.3333, 0.1667, 0.5033], ["Ga", 0.5, 0.5, 0.5033], ["Ga", 0.6667, 0.8333, 0.5033], ["Ga", 0.5, 0.0, 0.5033], ["Ga", 0.6667, 0.3333, 0.5033], ["Ga", 0.8333, 0.6667, 0.5033], ["Ga", 0.8333, 0.1667, 0.5033], ["N", 0.1667, 0.6667, 0.4892], ["N", 0.3333, 1.0, 0.4892], ["N", 0.1667, 0.1667, 0.4892], ["N", 0.3333, 0.5, 0.4892], ["N", 0.5, 0.8333, 0.4892], ["N", 0.5, 0.3333, 0.4892], ["N", 0.6667, 0.6667, 0.4892], ["N", 0.8333, 1.0, 0.4892], ["N", 0.6667, 0.1667, 0.4892], ["N", 0.8333, 0.5, 0.4892], ["N", 0.0, 0.8333, 0.4892], ["N", 1.0, 0.3333, 0.4892], ["Ga", 0.1667, 0.6667, 0.4461], ["Ga", 0.3333, 1.0, 0.4461], ["Ga", 0.1667, 0.1667, 0.4461], ["Ga", 0.3333, 0.5, 0.4461], ["Ga", 0.5, 0.8333, 0.4461], ["Ga", 0.5, 0.3333, 0.4461], ["Ga", 0.6667, 0.6667, 0.4461], ["Ga", 0.8333, 1.0, 0.4461], ["Ga", 0.6667, 0.1667, 0.4461], ["Ga", 0.8333, 0.5, 0.4461], ["Ga", 0.0, 0.8333, 0.4461], ["Ga", 1.0, 0.3333, 0.4461], ["N", 0.0, 0.5, 0.432], ["N", 0.1667, 0.8333, 0.432], ["N", 0.0, 0.0, 0.432], ["N", 0.1667, 0.3333, 0.432], ["N", 0.3333, 0.6667, 0.432], ["N", 0.3333, 0.1667, 0.432], ["N", 0.5, 0.5, 0.432], ["N", 0.6667, 0.8333, 0.432], ["N", 0.5, 0.0, 0.432], ["N", 0.6667, 0.3333, 0.432], ["N", 0.8333, 0.6667, 0.432], ["N", 0.8333, 0.1667, 0.432], ["Ga", 0.0, 0.5, 0.389], ["Ga", 0.1667, 0.8333, 0.389], ["Ga", 0.0, 0.0, 0.389], ["Ga", 0.1667, 0.3333, 0.389], ["Ga", 0.3333, 0.6667, 0.389], ["Ga", 0.3333, 0.1667, 0.389], ["Ga", 0.5, 0.5, 0.389], ["Ga", 0.6667, 0.8333, 0.389], ["Ga", 0.5, 0.0, 0.389], ["Ga", 0.6667, 0.3333, 0.389], ["Ga", 0.8333, 0.6667, 0.389], ["Ga", 0.8333, 0.1667, 0.389], ["N", 0.1667, 0.6667, 0.3749], ["N", 0.3333, 1.0, 0.3749], ["N", 0.1667, 0.1667, 0.3749], ["N", 0.3333, 0.5, 0.3749], ["N", 0.5, 0.8333, 0.3749], ["N", 0.5, 0.3333, 0.3749], ["N", 0.6667, 0.6667, 0.3749], ["N", 0.8333, 1.0, 0.3749], ["N", 0.6667, 0.1667, 0.3749], ["N", 0.8333, 0.5, 0.3749], ["N", 0.0, 0.8333, 0.3749], ["N", 1.0, 0.3333, 0.3749], ["H", 0.3333, 1.0, 0.3524], ["H", 0.1667, 0.1667, 0.3524], ["H", 0.3333, 0.5, 0.3524], ["H", 0.5, 0.8333, 0.3524], ["H", 0.6667, 0.6667, 0.3524], ["H", 0.6667, 0.1667, 0.3524], ["H", 0.8333, 0.5, 0.3524], ["H", 0.0, 0.8333, 0.3524], ["H", 1.0, 0.3333, 0.3524], ["Ga", 0.0022, 0.5038, 0.0025], ["Ga", 0.1652, 0.833, 0.9984], ["Ga", 0.0056, 0.0028, 0.9979], ["Ga", 0.1696, 0.3349, 0.0008], ["Ga", 0.3292, 0.6638, 0.0006], ["Ga", 0.3331, 0.1677, 0.9998], ["Ga", 0.5049, 0.5049, 0.9993], ["Ga", 0.6724, 0.8397, 0.0024], ["Ga", 0.4971, 0.9981, 0.0015], ["Ga", 0.6665, 0.3338, 0.0016], ["Ga", 0.8373, 0.6704, 0.9989], ["Ga", 0.8341, 0.1688, 0.0003], ["N", 0.1673, 0.6696, 0.0153], ["N", 0.3317, 0.0011, 0.0139], ["N", 0.1683, 0.1684, 0.0139], ["N", 0.3365, 0.5012, 0.014], ["N", 0.4988, 0.8308, 0.0144], ["N", 0.5, 0.3354, 0.0138], ["N", 0.6723, 0.6709, 0.0141], ["N", 0.8417, 0.0057, 0.0143], ["N", 0.6647, 0.1665, 0.0147], ["N", 0.8331, 0.5021, 0.0142], ["N", 0.0008, 0.8358, 0.0136], ["N", 0.0022, 0.3354, 0.0142], ["Ga", 0.1671, 0.6679, 0.0576], ["Ga", 0.3325, 0.9999, 0.0569], ["Ga", 0.1664, 0.1663, 0.0569], ["Ga", 0.3341, 0.5004, 0.057], ["Ga", 0.4995, 0.8327, 0.0574], ["Ga", 0.4994, 0.3335, 0.0569], ["Ga", 0.6678, 0.6669, 0.057], ["Ga", 0.8357, 0.0013, 0.0571], ["Ga", 0.6664, 0.1665, 0.0574], ["Ga", 0.8332, 0.501, 0.0573], ["Ga", 0.0001, 0.8339, 0.0565], ["Ga", 0.0004, 0.3333, 0.0572], ["N", 0.0, 0.5, 0.0713], ["N", 0.1667, 0.8333, 0.0713], ["N", 0.0, 0.0, 0.0713], ["N", 0.1667, 0.3333, 0.0713], ["N", 0.3333, 0.6667, 0.0713], ["N", 0.3333, 0.1667, 0.0713], ["N", 0.5, 0.5, 0.0713], ["N", 0.6667, 0.8333, 0.0713], ["N", 0.5, 0.0, 0.0713], ["N", 0.6667, 0.3333, 0.0713], ["N", 0.8333, 0.6667, 0.0713], ["N", 0.8333, 0.1667, 0.0713], ["Ga", 0.0, 0.5, 0.1143], ["Ga", 0.1667, 0.8333, 0.1143], ["Ga", 0.0, 0.0, 0.1143], ["Ga", 0.1667, 0.3333, 0.1143], ["Ga", 0.3333, 0.6667, 0.1143], ["Ga", 0.3333, 0.1667, 0.1143], ["Ga", 0.5, 0.5, 0.1143], ["Ga", 0.6667, 0.8333, 0.1143], ["Ga", 0.5, 0.0, 0.1143], ["Ga", 0.6667, 0.3333, 0.1143], ["Ga", 0.8333, 0.6667, 0.1143], ["Ga", 0.8333, 0.1667, 0.1143], ["N", 0.1667, 0.6667, 0.1284], ["N", 0.3333, 1.0, 0.1284], ["N", 0.1667, 0.1667, 0.1284], ["N", 0.3333, 0.5, 0.1284], ["N", 0.5, 0.8333, 0.1284], ["N", 0.5, 0.3333, 0.1284], ["N", 0.6667, 0.6667, 0.1284], ["N", 0.8333, 1.0, 0.1284], ["N", 0.6667, 0.1667, 0.1284], ["N", 0.8333, 0.5, 0.1284], ["N", 0.0, 0.8333, 0.1284], ["N", 1.0, 0.3333, 0.1284], ["Ga", 0.1667, 0.6667, 0.1715], ["Ga", 0.3333, 1.0, 0.1715], ["Ga", 0.1667, 0.1667, 0.1715], ["Ga", 0.3333, 0.5, 0.1715], ["Ga", 0.5, 0.8333, 0.1715], ["Ga", 0.5, 0.3333, 0.1715], ["Ga", 0.6667, 0.6667, 0.1715], ["Ga", 0.8333, 1.0, 0.1715], ["Ga", 0.6667, 0.1667, 0.1715], ["Ga", 0.8333, 0.5, 0.1715], ["Ga", 0.0, 0.8333, 0.1715], ["Ga", 1.0, 0.3333, 0.1715], ["N", 0.0, 0.5, 0.1856], ["N", 0.1667, 0.8333, 0.1856], ["N", 0.0, 0.0, 0.1856], ["N", 0.1667, 0.3333, 0.1856], ["N", 0.3333, 0.6667, 0.1856], ["N", 0.3333, 0.1667, 0.1856], ["N", 0.5, 0.5, 0.1856], ["N", 0.6667, 0.8333, 0.1856], ["N", 0.5, 0.0, 0.1856], ["N", 0.6667, 0.3333, 0.1856], ["N", 0.8333, 0.6667, 0.1856], ["N", 0.8333, 0.1667, 0.1856], ["Ga", 0.0, 0.5, 0.2287], ["Ga", 0.1667, 0.8333, 0.2287], ["Ga", 0.0, 0.0, 0.2287], ["Ga", 0.1667, 0.3333, 0.2287], ["Ga", 0.3333, 0.6667, 0.2287], ["Ga", 0.3333, 0.1667, 0.2287], ["Ga", 0.5, 0.5, 0.2287], ["Ga", 0.6667, 0.8333, 0.2287], ["Ga", 0.5, 0.0, 0.2287], ["Ga", 0.6667, 0.3333, 0.2287], ["Ga", 0.8333, 0.6667, 0.2287], ["Ga", 0.8333, 0.1667, 0.2287], ["N", 0.1667, 0.6667, 0.2428], ["N", 0.3333, 1.0, 0.2428], ["N", 0.1667, 0.1667, 0.2428], ["N", 0.3333, 0.5, 0.2428], ["N", 0.5, 0.8333, 0.2428], ["N", 0.5, 0.3333, 0.2428], ["N", 0.6667, 0.6667, 0.2428], ["N", 0.8333, 1.0, 0.2428], ["N", 0.6667, 0.1667, 0.2428], ["N", 0.8333, 0.5, 0.2428], ["N", 0.0, 0.8333, 0.2428], ["N", 1.0, 0.3333, 0.2428], ["H", 0.3333, 1.0, 0.2652], ["H", 0.1667, 0.1667, 0.2652], ["H", 0.3333, 0.5, 0.2652], ["H", 0.5, 0.8333, 0.2652], ["H", 0.6667, 0.6667, 0.2652], ["H", 0.6667, 0.1667, 0.2652], ["H", 0.8333, 0.5, 0.2652], ["H", 0.0, 0.8333, 0.2652], ["H", 1.0, 0.3333, 0.2652], ["O", 0.3375, 0.183, 0.9585], ["Hf", 0.6597, 0.0087, 0.937], ["O", 0.0595, 0.5494, 0.7738], ["O", 0.3243, 0.0836, 0.7656], ["N", 0.3234, 0.6628, 0.6594], ["O", 0.4012, 0.8677, 0.8659], ["O", 0.0166, 0.4633, 0.8629], ["O", 0.6879, 0.8629, 0.962], ["O", 0.9454, 0.6333, 0.9006], ["O", 0.5068, 0.5701, 0.8997], ["O", 0.436, 0.5321, 0.8465], ["N", 0.4499, 0.2232, 0.8495], ["Zr", 0.9327, 0.2655, 0.8831], ["Hf", 0.6219, 0.6963, 0.9333], ["Zr", 0.3146, 0.8144, 0.9343], ["N", 0.0115, 0.6721, 0.8392], ["O", 0.199, 0.8629, 0.9016], ["O", 0.7957, 0.068, 0.9014], ["Hf", 0.486, 0.6537, 0.6817], ["Hf", 0.05, 0.5186, 0.8167], ["O", 0.5655, 0.2546, 0.7841], ["Hf", 0.3148, 0.8338, 0.683], ["N", 0.921, 0.154, 0.8446], ["Zr", 0.8564, 0.7545, 0.7515], ["O", 0.8046, 0.1551, 0.9611], ["O", 0.0555, 0.0221, 0.9013], ["Hf", 0.443, 0.6997, 0.8806], ["Hf", 0.3417, 0.1469, 0.81], ["Hf", 0.6855, 0.5237, 0.6905], ["N", 0.8321, 0.3984, 0.8176], ["Zr", 0.8301, 0.3286, 0.6864], ["O", 0.8298, 0.4825, 0.7052], ["Hf", 0.7755, 0.1883, 0.8198], ["O", 0.136, 0.3206, 0.6572], ["O", 0.6179, 0.0162, 0.7577], ["O", 0.0666, 0.8367, 0.7194], ["O", 0.3786, 0.553, 0.7589], ["O", 0.9057, 0.3816, 0.9142], ["O", 0.5547, 0.5682, 0.7158], ["Zr", 0.7031, 0.4603, 0.7948], ["O", 0.5401, 0.5254, 0.6584], ["N", 0.5061, 0.8164, 0.7092], ["N", 0.1629, 0.8257, 0.9573], ["N", 0.995, 0.9928, 0.662], ["Hf", 0.6535, 0.9849, 0.6839], ["O", 0.3401, 0.1813, 0.6565], ["O", 0.0661, 0.8232, 0.7728], ["O", 0.6419, 0.8272, 0.6579], ["N", 0.3431, 0.807, 0.7708], ["O", 0.3546, 0.007, 0.7131], ["Hf", 0.0287, 0.8399, 0.8172], ["Hf", 0.506, 0.4208, 0.8713], ["O", 0.2846, 0.6382, 0.9605], ["Hf", 0.8112, 0.033, 0.7531], ["O", 0.8387, 0.051, 0.7098], ["O", 0.5589, 0.5248, 0.7968], ["Hf", 0.5043, 0.254, 0.931], ["Hf", 0.6741, 0.6993, 0.8277], ["O", 0.8554, 0.6697, 0.9571], ["O", 0.9985, 0.3311, 0.7051], ["O", 0.8094, 0.7946, 0.9112], ["Zr", 0.0584, 0.1971, 0.8094], ["Hf", 0.1299, 0.4715, 0.9352], ["O", 0.6579, 0.332, 0.6598], ["Hf", 0.0263, 0.1625, 0.6855], ["O", 0.8285, 0.6465, 0.6561], ["Hf", 0.8316, 0.4852, 0.8639], ["N", 0.5243, 0.8095, 0.9175], ["Hf", 0.1603, 0.708, 0.8727], ["Hf", 0.4751, 0.1729, 0.6808], ["O", 0.7324, 0.2442, 0.8647], ["Hf", 0.4971, 0.7714, 0.7539], ["Zr", 0.8517, 0.9383, 0.8794], ["O", 0.3078, 0.4721, 0.7003], ["O", 0.6665, 0.3457, 0.96], ["Zr", 0.3833, 0.3957, 0.7302], ["O", 0.9929, 0.4999, 0.9614], ["O", 0.7861, 0.5516, 0.7573], ["O", 0.2944, 0.2962, 0.7924], ["O", 0.8235, 0.1536, 0.6589], ["N", 0.4924, 0.9987, 0.661], ["O", 0.1871, 0.6592, 0.7107], ["N", 0.1572, 0.822, 0.6595], ["Hf", 0.163, 0.0218, 0.7392], ["O", 0.1075, 0.3062, 0.9066], ["O", 0.0441, 0.0129, 0.9572], ["Zr", 0.0252, 0.8413, 0.9279], ["O", 0.6456, 0.8105, 0.8611], ["O", 0.274, 0.9386, 0.82], ["O", 0.7073, 0.8232, 0.7585], ["O", 0.1706, 0.3344, 0.9595], ["O", 0.987, 0.4688, 0.6569], ["O", 0.8092, 0.7243, 0.7073], ["Zr", 0.5179, 0.0954, 0.8658], ["Hf", 0.1752, 0.1876, 0.9297], ["N", 0.6907, 0.535, 0.8467], ["O", 0.4835, 0.9736, 0.9608], ["O", 0.8274, 0.7264, 0.7981], ["O", 0.5727, 0.0377, 0.825], ["O", 0.5311, 0.107, 0.9114], ["N", 0.5037, 0.3012, 0.7182], ["O", 0.1296, 0.0596, 0.8181], ["O", 0.1807, 0.1889, 0.717], ["O", 0.982, 0.994, 0.7561], ["O", 0.6524, 0.1614, 0.7071], ["Hf", 0.3674, 0.5052, 0.8028], ["O", 0.1559, 0.4076, 0.8139], ["Zr", 0.518, 0.1364, 0.7457], ["Hf", 0.8362, 0.4943, 0.9355], ["Hf", 0.9816, 0.8136, 0.6773], ["O", 0.5337, 0.5329, 0.9598], ["O", 0.66, 0.4136, 0.9031], ["O", 0.3652, 0.2777, 0.9061], ["Zr", 0.1536, 0.7159, 0.7514], ["Hf", 0.3961, 0.8448, 0.8153], ["N", 0.894, 0.1767, 0.7857], ["Hf", 0.1547, 0.4985, 0.6823], ["N", 0.2388, 0.6271, 0.9034], ["O", 0.8856, 0.8556, 0.8437], ["O", 0.2549, 0.6632, 0.8346], ["O", 0.5098, 0.7381, 0.8048]]}, "definitions": "The barrier for holes is the channel's valence edge less the insulator's, and that for electrons is the insulator's conduction edge less the channel's. By our own rule, the glass's valence edge passes over one filled level for every 20 anions, which in oxides usually puts it 0.2 to 0.7 eV under the highest, and with nitrogen can put it further. Its conduction edge passes over up to as many empty levels that are spread over fewer than ten atoms.", "run_times": ["r²SCAN and HSE06 on the channel's crystal (4 atoms): 11 s on 16 vCPUs (Intel Xeon).", "melt, quench and vibrations of the glass with PET-MAD, 6 runs (104 atoms): 1,671 to 1,793 s each on 4 vCPUs (AMD EPYC).", "r²SCAN relaxation of the glass in the DFT code, 6 runs (104 atoms): 135 to 798 s each on 16 vCPUs (AMD EPYC, Intel Xeon).", "levels of the glass in the DFT code, once with HSE06 and twice with dielectric-dependent PBE0, 6 runs (104 atoms): 417 to 1,026 s each on 16 vCPUs (AMD EPYC, Intel Xeon).", "melt and quench of the insulator on the channel with PET-MAD, 10 runs (289 atoms): 794 to 3,330 s each on 16 vCPUs (AMD EPYC, Intel Xeon).", "r²SCAN relaxation of the stack in the DFT code, 10 runs (379 atoms): 607 to 1,836 s each on 16 vCPUs (AMD EPYC, Intel Xeon)."]}